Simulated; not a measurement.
{"material": "amorphous GeO₂ on 4H-SiC", "family": "amorphous insulators on GaN and silicon carbide", "design": {"channel": "4H-SiC", "host": "Ge", "guest": null, "share": 0.3, "nitrogen": 0}, "what": "one cell of amorphous GeO₂", "formula": "Ge38O76", "method": "Quenched from the melt with the learned potential PET-MAD, which also gave the vibrations, and relaxed with its cell in r²SCAN (our DFT code). The gap with vibrations is from one snapshot, so its difference from the gap at rest is noisy. A gap is at Γ. It passes over one filled level for every 20 anions, and up to as many empty ones that are spread over fewer than ten atoms. The optical permittivity is from r²SCAN in VASP.", "check_against_measurements": {"summary": "Barriers for holes were compared with 18 photoemission values from three groups, mostly of simple oxides on GaN. A change of insulator within one group's values was 0.63 eV off, against 1.03 eV for predicting no change, but among the metal oxides alone it was hardly better than predicting no change. Barriers for electrons failed the same check (1.6 eV off, no better than no change), and oxynitrides, the interface's own dipole and the other properties are unchecked.", "properties": {"barrier for holes": {"bar": "missed, with an error in a change of 0.63 eV, where 0.5 was allowed and predicting no change gives 1.03", "least_change_taken_as_resolved": "0.65 eV"}}, "failed": {"barrier for electrons": "an error in a change of 1.63 eV, against a bar of 0.50 and 1.60 for predicting no change"}}, "known_limit": "Against 12 measured cases on GaN and SiC, ten of this method's conduction edges were within about 0.8 eV, as often high as low. MgO's was about 3 eV too low, and that of an oxide of Al and Ti 1.5 eV too high. So a change in the barrier for electrons between insulators was no better than predicting none.", "caveats": ["By our own rule, a cell is partly crystallised if its cations' strongest Bragg peak is over half a perfect crystal's. Glassy ones have 0.15 to 0.4 of it, and some lie between.", "The hybrid's gaps of these glasses can miss those of real films by about 2 eV either way. Silica's is 9.9 eV against a measured 8.9 (Afanas'ev and Stesmans, 2000), and MgO's barriers on GaN are 2.3 eV for holes and 0.1 for electrons, against a measured 1.2 and 2.8 (Supardan and colleagues, 2019)."], "quench_ps": 14.7, "partly_crystallised": false, "density_g_cm3": 3.583, "optical_permittivity_zz": 2.547, "gap_ev": {"r2scan": 3.093, "hse06": 4.149, "dielectric_dependent_pbe0": 6.436, "dielectric_dependent_pbe0_with_vibrations": 6.234}, "cations": {"Ge": {"anions_around": 4.026, "median_bond_angstrom": 1.75}}, "largest_force_left_ev_angstrom": 0.012, "structure_from_learned_potential": {"lattice_angstrom": [[12.263, 0.0, 0.0], [0.0, 12.263, 0.0], [0.0, 0.0, 12.263]], "sites_fractional": [["Ge", 0.5496, 0.4996, 0.7636], ["O", 0.3999, 0.0286, 0.0299], ["O", 0.8097, 0.2243, 0.3441], ["O", 0.6403, 0.3675, 0.0012], ["O", 0.7345, 0.6651, 0.4203], ["O", 0.1195, 0.3586, 0.7091], ["Ge", 0.1723, 0.3899, 0.58], ["Ge", 0.5405, 0.5968, 0.2535], ["O", 0.4224, 0.5469, 0.192], ["Ge", 0.4813, 0.7229, 0.6521], ["O", 0.3174, 0.9819, 0.822], ["O", 0.0649, 0.4564, 0.5194], ["Ge", 0.5384, 0.0328, 0.9942], ["O", 0.3215, 0.741, 0.8503], ["O", 0.525, 0.4593, 0.629], ["O", 0.6867, 0.4908, 0.8095], ["O", 0.6447, 0.9424, 0.0344], ["Ge", 0.7777, 0.8714, 0.7403], ["O", 0.9142, 0.7943, 0.3931], ["O", 0.9824, 0.9606, 0.0197], ["Ge", 0.2812, 0.5623, 0.181], ["Ge", 0.736, 0.4467, 0.9342], ["O", 0.599, 0.2981, 0.2808], ["O", 0.2937, 0.4659, 0.578], ["Ge", 0.1309, 0.9324, 0.5183], ["Ge", 0.6266, 0.8221, 0.9557], ["O", 0.1355, 0.2767, 0.2126], ["O", 0.2519, 0.8678, 0.5593], ["O", 0.6498, 0.0686, 0.2697], ["O", 0.5601, 0.0491, 0.8497], ["O", 0.7678, 0.2219, 0.1308], ["O", 0.7669, 0.8142, 0.6089], ["O", 0.5699, 0.1581, 0.0564], ["O", 0.9036, 0.0224, 0.4246], ["Ge", 0.3688, 0.3221, 0.8274], ["Ge", 0.0369, 0.5932, 0.5059], ["O", 0.4931, 0.9319, 0.3982], ["O", 0.1785, 0.0982, 0.9656], ["O", 0.3862, 0.1992, 0.894], ["Ge", 0.1365, 0.4088, 0.1824], ["Ge", 0.1566, 0.1677, 0.4488], ["O", 0.5334, 0.6413, 0.7565], ["Ge", 0.1199, 0.995, 0.0451], ["O", 0.9998, 0.4563, 0.1329], ["O", 0.3559, 0.6708, 0.6109], ["O", 0.0341, 0.4804, 0.8963], ["Ge", 0.8588, 0.6694, 0.3474], ["Ge", 0.2174, 0.9872, 0.289], ["O", 0.0271, 0.2164, 0.4118], ["O", 0.2019, 0.8804, 0.0175], ["Ge", 0.7027, 0.2032, 0.2551], ["Ge", 0.9229, 0.8567, 0.1019], ["Ge", 0.3932, 0.8623, 0.829], ["Ge", 0.571, 0.3741, 0.3994], ["O", 0.1961, 0.5655, 0.7686], ["Ge", 0.2744, 0.7342, 0.5135], ["O", 0.125, 0.7812, 0.7444], ["O", 0.0133, 0.88, 0.5771], ["Ge", 0.8993, 0.165, 0.4353], ["Ge", 0.3151, 0.0803, 0.9267], ["Ge", 0.75, 0.6613, 0.0995], ["O", 0.2203, 0.2777, 0.5081], ["Ge", 0.8592, 0.915, 0.3487], ["O", 0.9504, 0.5749, 0.3939], ["O", 0.8475, 0.676, 0.2082], ["O", 0.8558, 0.3664, 0.9419], ["O", 0.8597, 0.931, 0.2098], ["O", 0.814, 0.5511, 0.0108], ["O", 0.1292, 0.9131, 0.3757], ["O", 0.6836, 0.8127, 0.8259], ["O", 0.663, 0.5756, 0.1846], ["O", 0.968, 0.6519, 0.6187], ["O", 0.6472, 0.2069, 0.6932], ["O", 0.557, 0.5136, 0.372], ["O", 0.4672, 0.4247, 0.8524], ["O", 0.2505, 0.1072, 0.3597], ["Ge", 0.6114, 0.0066, 0.3908], ["O", 0.5262, 0.7431, 0.2669], ["O", 0.5584, 0.7423, 0.5319], ["Ge", 0.4102, 0.3836, 0.5851], ["O", 0.3478, 0.7327, 0.3921], ["O", 0.7635, 0.0125, 0.7324], ["O", 0.4865, 0.855, 0.9368], ["O", 0.2263, 0.4731, 0.0824], ["O", 0.6701, 0.3348, 0.4971], ["O", 0.2489, 0.3693, 0.8869], ["O", 0.131, 0.0701, 0.5515], ["O", 0.7128, 0.8944, 0.4032], ["O", 0.7443, 0.1775, 0.8987], ["O", 0.6321, 0.6964, 0.0194], ["O", 0.4489, 0.3287, 0.46], ["O", 0.1501, 0.6752, 0.4845], ["Ge", 0.9476, 0.4578, 0.0049], ["Ge", 0.6767, 0.1086, 0.7935], ["O", 0.8373, 0.1904, 0.5617], ["O", 0.1322, 0.0247, 0.1829], ["O", 0.8201, 0.7828, 0.0357], ["O", 0.9075, 0.825, 0.774], ["Ge", 0.1563, 0.7562, 0.0715], ["O", 0.0369, 0.7802, 0.1473], ["Ge", 0.4241, 0.8289, 0.3216], ["Ge", 0.1477, 0.4422, 0.8214], ["Ge", 0.0009, 0.7794, 0.6762], ["Ge", 0.691, 0.7742, 0.4985], ["O", 0.2593, 0.7014, 0.1517], ["O", 0.4656, 0.853, 0.706], ["O", 0.6264, 0.0961, 0.4985], ["O", 0.3327, 0.9118, 0.2479], ["Ge", 0.6953, 0.209, 0.5591], ["O", 0.3774, 0.2891, 0.688], ["O", 0.1231, 0.6769, 0.9577], ["Ge", 0.6839, 0.2309, 0.0164], ["Ge", 0.1903, 0.6921, 0.8326], ["O", 0.1901, 0.5092, 0.2806]]}, "structure_after_r2scan": {"lattice_angstrom": [[12.117, 0.113, 0.337], [0.113, 12.225, 0.011], [0.337, 0.011, 12.449]], "sites_fractional": [["Ge", 0.5409, 0.5027, 0.7704], ["O", 0.3939, 0.0359, 0.0374], ["O", 0.828, 0.2394, 0.334], ["O", 0.6343, 0.3676, 0.0075], ["O", 0.7432, 0.67, 0.4244], ["O", 0.1046, 0.3693, 0.6975], ["Ge", 0.1711, 0.388, 0.5709], ["Ge", 0.5426, 0.5949, 0.2586], ["O", 0.4232, 0.5446, 0.2069], ["Ge", 0.4797, 0.7272, 0.6559], ["O", 0.32, 0.992, 0.8299], ["O", 0.0707, 0.4523, 0.5], ["Ge", 0.5355, 0.0404, 0.0049], ["O", 0.3159, 0.7456, 0.8397], ["O", 0.5233, 0.4593, 0.6385], ["O", 0.6766, 0.4893, 0.8167], ["O", 0.6302, 0.9371, 0.0399], ["Ge", 0.7745, 0.8674, 0.745], ["O", 0.9203, 0.7998, 0.3833], ["O", 0.9826, 0.9593, 0.0251], ["Ge", 0.2851, 0.5559, 0.1744], ["Ge", 0.7297, 0.4479, 0.9369], ["O", 0.6073, 0.3026, 0.2878], ["O", 0.2913, 0.4656, 0.5735], ["Ge", 0.1304, 0.9271, 0.5181], ["Ge", 0.6118, 0.8195, 0.9602], ["O", 0.1259, 0.2716, 0.1818], ["O", 0.2512, 0.8647, 0.5626], ["O", 0.6722, 0.0746, 0.2844], ["O", 0.5593, 0.0525, 0.8618], ["O", 0.7737, 0.2243, 0.1282], ["O", 0.767, 0.8152, 0.6137], ["O", 0.5721, 0.159, 0.0705], ["O", 0.9213, 0.0292, 0.3987], ["Ge", 0.3563, 0.3276, 0.8357], ["Ge", 0.0419, 0.5906, 0.493], ["O", 0.495, 0.9382, 0.3934], ["O", 0.1738, 0.1013, 0.9764], ["O", 0.3847, 0.208, 0.9039], ["Ge", 0.1391, 0.4037, 0.1607], ["Ge", 0.16, 0.1641, 0.4514], ["O", 0.5316, 0.6448, 0.7571], ["Ge", 0.119, 0.9927, 0.0519], ["O", 0.0073, 0.467, 0.1112], ["O", 0.3594, 0.6701, 0.6125], ["O", 0.0175, 0.4959, 0.8765], ["Ge", 0.8662, 0.6747, 0.3412], ["Ge", 0.2208, 0.9822, 0.2874], ["O", 0.0336, 0.2249, 0.4208], ["O", 0.2054, 0.8786, 0.0174], ["Ge", 0.7166, 0.2105, 0.2583], ["Ge", 0.9207, 0.8512, 0.1015], ["Ge", 0.3895, 0.8667, 0.8333], ["Ge", 0.5771, 0.3769, 0.4067], ["O", 0.2146, 0.5568, 0.7748], ["Ge", 0.2797, 0.7315, 0.5162], ["O", 0.1213, 0.7616, 0.733], ["O", 0.0098, 0.8738, 0.5769], ["Ge", 0.9046, 0.1696, 0.426], ["Ge", 0.3134, 0.0882, 0.9351], ["Ge", 0.7481, 0.663, 0.1002], ["O", 0.2264, 0.2683, 0.5134], ["Ge", 0.8607, 0.9203, 0.3424], ["O", 0.963, 0.5811, 0.3804], ["O", 0.8435, 0.6786, 0.2066], ["O", 0.8522, 0.3666, 0.9413], ["O", 0.8464, 0.9245, 0.2064], ["O", 0.8091, 0.5531, 0.0065], ["O", 0.1396, 0.9038, 0.3788], ["O", 0.6759, 0.812, 0.8316], ["O", 0.6649, 0.5691, 0.1825], ["O", 0.9654, 0.6445, 0.607], ["O", 0.6481, 0.2063, 0.6997], ["O", 0.5613, 0.5165, 0.3783], ["O", 0.4477, 0.435, 0.8592], ["O", 0.2503, 0.1048, 0.353], ["Ge", 0.6128, 0.0134, 0.3987], ["O", 0.537, 0.7426, 0.2661], ["O", 0.5605, 0.7498, 0.5356], ["Ge", 0.4098, 0.3863, 0.5946], ["O", 0.3588, 0.7344, 0.3957], ["O", 0.7661, 0.0099, 0.7396], ["O", 0.4713, 0.845, 0.9421], ["O", 0.2478, 0.4667, 0.0718], ["O", 0.6752, 0.3338, 0.5], ["O", 0.2197, 0.3541, 0.8812], ["O", 0.1275, 0.0651, 0.5498], ["O", 0.7183, 0.9031, 0.4147], ["O", 0.7435, 0.1784, 0.9011], ["O", 0.6277, 0.6971, 0.0274], ["O", 0.4552, 0.3289, 0.4716], ["O", 0.1593, 0.67, 0.4825], ["Ge", 0.9425, 0.4633, 0.9948], ["Ge", 0.6777, 0.1097, 0.7999], ["O", 0.8317, 0.1752, 0.5513], ["O", 0.129, 0.0123, 0.1894], ["O", 0.8225, 0.7791, 0.034], ["O", 0.9025, 0.8113, 0.7732], ["Ge", 0.159, 0.7521, 0.0674], ["O", 0.0362, 0.7766, 0.1464], ["Ge", 0.4328, 0.8312, 0.3217], ["Ge", 0.1367, 0.4428, 0.8107], ["Ge", 0.9971, 0.768, 0.6704], ["Ge", 0.6968, 0.7785, 0.5041], ["O", 0.2621, 0.695, 0.142], ["O", 0.4659, 0.8583, 0.7094], ["O", 0.611, 0.1006, 0.508], ["O", 0.3425, 0.9093, 0.245], ["Ge", 0.6903, 0.2066, 0.563], ["O", 0.371, 0.2946, 0.6978], ["O", 0.121, 0.6779, 0.9553], ["Ge", 0.6857, 0.2324, 0.0223], ["Ge", 0.1893, 0.687, 0.8282], ["O", 0.1816, 0.5013, 0.2637]]}, "run_times": ["r²SCAN and HSE06 on the channel's crystal in our DFT code (8 atoms): 8 s on 16 vCPUs (Intel Xeon).", "melt, quench and vibrations of the glass with PET-MAD, 6 runs (114 atoms): 2,234 to 2,953 s each on 4 vCPUs (AMD EPYC).", "r²SCAN relaxation of the glass in our DFT code, 6 runs (114 atoms): 148 to 634 s each on 16 vCPUs (AMD EPYC, Intel Xeon).", "levels of the glass in our DFT code, once with HSE06 and twice with dielectric-dependent PBE0, 6 runs (114 atoms): 408 to 4,064 s each on 16 vCPUs (AMD EPYC, Intel Xeon).", "melt and quench of the insulator on the channel with PET-MAD, 10 runs (285 atoms): 1,454 to 3,726 s each on 16 vCPUs (AMD EPYC).", "r²SCAN relaxation of the stack in our DFT code, 10 runs (381 atoms): 184 to 346 s each on 16 vCPUs (AMD EPYC)."]}